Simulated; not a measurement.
{"material": "amorphous Ge₃₇Sb₁₄Te₃₉Se₁₀", "nominal_atomic_percent": {"Ge": 37.0, "Sb": 14.0, "Se": 10.0, "Te": 39.0}, "how_its_cells_were_made": "A learned potential (a NEP) cooled 6 melts of about 100 atoms (starting temperature 1200 K) at 0.7 K/ps, under 0.3 GPa, and another, PET-MAD, annealed them. VASP, in r²SCAN+rVV10 without spin, then relaxed each glass's atoms and volume at 0 K. The melts were cooled under a load, which was chosen to bring six trial glasses near their measured densities. So fast a quench leaves more disorder than a real glass has, and the composition may really crystallise or unmix.", "cells": 6, "density": {"method": "The volume that VASP's r²SCAN+rVV10 gave after the learned potential's quench.", "known_error": "It was about 4% under the measured density in 32 chalcogenide glasses and films.", "g_per_cm3": 5.54}, "thermal_conductivity": {"method": "Calculated by the harmonic theory of Allen and Feldman, in r²SCAN+rVV10 without spin, by our plane-wave PAW DFT code. That relaxed each cell's atoms again at its volume, to 0.003 eV/Å, and found its force constants by perturbation theory, at 300 eV and Γ. They were interpolated to 4×4×4 wavevectors. The long-ranged forces of the Born charges are left out in every cell, where the filled and empty levels at that k-point, which may be a defect's, lie within 0.5 eV, and the levels there are smeared by 0.05 eV. A mode's diffusivity sums its couplings to the others by the heat flux, and we gave that sum's delta function a Gaussian's standard deviation of 0.32 to 0.33 meV, which is four spacings of the lower half of the modes. The modes have Bose–Einstein statistics, and the structure is frozen at every temperature. Anharmonicity, the long free paths of sound waves, any electrons' heat and a film's interfaces are left out.", "known_error": "It usually reads low, and it failed its check on changes. For about 35 chalcogenide glasses and films at room temperature, it gave a median of about 0.75 of the measured value, and 0.6 to 1.15 for eight in ten. Most bulk selenides read about 0.7, as did Ge₂Sb₂Te₅, the best-measured film, while one laboratory's films and two Te-rich glasses mostly read high. It followed the changes among bulk Ge–Ga–Se glasses, but among like tellurides it did worse than assuming none. Other temperatures are unchecked, and many such glasses soften or crystallise below 600 K.", "numerical_tests": "In tests on about ten chalcogenide cells, another k-point moved the value at 300 K by up to 4%, and the recommended 500 eV by about 1% at most. Leaving out the Born charges' forces lowered it by 2 to 6%. VASP's force constants, with our own sum, gave 7% more in one cell. Twice the atoms moved GeSe₂'s by −1 ± 3%.", "cautions": ["Some of these results are doubtful; see the notes after them."], "at_300_k_w_per_m_k": 0.177, "its_standard_error_over_the_cells": 0.005, "by_cell_at_300_k_w_per_m_k": {"1": 0.17, "2": 0.163, "3": 0.187, "4": 0.166, "5": 0.195, "6": 0.181}, "thermal_diffusivity_at_300_k_mm2_per_s": 0.134, "by_temperature_w_per_m_k": {"100 K": 0.164, "150 K": 0.172, "200 K": 0.175, "250 K": 0.176, "300 K": 0.177, "400 K": 0.178, "500 K": 0.178, "600 K": 0.178}, "notes_on_the_results": {"cautions": ["In cell 4, some interpolated modes away from Γ are imaginary, and are left out."]}}, "minimum_thermal_conductivity": {"method": "Cahill and Pohl's formula, for comparison, with the speeds of sound from Voigt's averages of VASP's r²SCAN+rVV10 elastic constants. For those a learned potential proposed how the ions follow a strain.", "known_error": "It reads high. For about 35 chalcogenides, the value at 300 K was a median 1.3 times the measured one, and 1.1 to 2.1 for eight in ten. Such cells' Young's moduli average about 14% under the measured ones, so the speeds are probably a little low.", "longitudinal_and_transverse_speeds_km_per_s": [2.58, 1.43], "at_300_k_w_per_m_k": 0.3, "at_high_temperature_w_per_m_k": 0.31}, "thermodynamics": {"method": "Our harmonic sums over the same r²SCAN+rVV10 modes of our DFT code, at constant volume.", "known_error": "They weren't checked against measurements. They leave out anharmonicity, expansion, the glass transition and the configurational entropy.", "heat_capacity_j_per_g_k": {"100 K": 0.192, "150 K": 0.218, "200 K": 0.229, "250 K": 0.234, "300 K": 0.238, "400 K": 0.241, "500 K": 0.243, "600 K": 0.244}, "vibrational_entropy_at_300_k_j_per_k_and_mole_of_atoms": 45.4, "zero_point_energy_mev_per_atom": 21.2}, "vibrations": {"method": "Our sums over the same harmonic r²SCAN+rVV10 modes and Allen–Feldman diffusivities of our DFT code, with the cells pooled. A participation ratio is 1 where all atoms share a mode's energy equally.", "known_error": "They weren't checked against measurements. In four cells of various glasses, VASP's wavenumbers agreed within about 5 cm⁻¹ (root mean square). So small a cell describes the lowest band poorly, and overstates a localised mode's participation ratio.", "columns": ["per cent of the modes", "their mean diffusivity in mm²/s", "per cent of the conductivity at 300 K", "their mean participation ratio at Γ"], "by_wavenumber_per_cm": {"0 to 20": [2.0, 0.619, 9.4, 0.29], "20 to 40": [9.4, 0.32, 23.2, 0.46], "40 to 60": [14.2, 0.229, 25.0, 0.49], "60 to 80": [14.4, 0.172, 18.9, 0.48], "80 to 100": [10.9, 0.111, 9.1, 0.39], "100 to 120": [6.7, 0.077, 3.9, 0.25], "120 to 140": [7.1, 0.066, 3.5, 0.26], "140 to 160": [8.9, 0.052, 3.4, 0.23], "160 to 180": [7.8, 0.033, 1.9, 0.16], "180 to 200": [5.9, 0.019, 0.8, 0.11], "200 to 220": [5.0, 0.016, 0.6, 0.09], "220 to 240": [3.5, 0.011, 0.3, 0.07], "240 to 260": [2.3, 0.006, 0.1, 0.06], "260 to 280": [1.6, 0.003, 0.0, 0.04], "280 to 300": [0.2, 0.0, 0.0, 0.03]}}, "run_times": ["r²SCAN+rVV10 relaxation, perturbation theory and Allen–Feldman sums in our DFT code, 6 runs (100 atoms): 997 to 1,338 s each on 16 vCPUs (AMD EPYC)."]}